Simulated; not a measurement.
{"material": "amorphous Ta₂O₅", "defect": "Si in place of O", "method": "These results are calculated by density functional theory, in the hybrid HSE06 unless a key names another functional. The film is modelled by 6 periodic cells, with no surface, which were chosen from 8 for a low energy and a wide gap. First the learned potential PET-MAD-S 1.6 quenched them from the melt at about 70 K/ps, with springs to keep hot anions from pairing. r²SCAN then aged each by keeping whichever of over 100 local disturbances lowered it, and r²SCAN+rVV10 relaxed it to zero stress. Plain r²SCAN then relaxed its atoms once more. Each site is a random O atom of a cell. The film only relaxes about the defect, and isn't melted or annealed with it, so an impurity that was there during growth may be bonded otherwise. Our plane-wave PAW DFT code relaxed each charge at fixed volume and spin, first in r²SCAN (500 eV) from distorted starts and from the neighbouring charges' structures, and then in HSE06 (450 eV) from the best of those, at Γ. Spin–orbit coupling and zero-point motion are left out. Charged cells have Kumagai and Oba's correction, and vertical levels that of Gake et al., both in our own code, with the film's dielectric constants from perturbation theory in r²SCAN, at Γ in one to three of its cells.", "known_error": "In our tests, mostly on vacancies, H and main-group guests in oxides and nitrides, a site's thermodynamic level in HSE06 moved by 0.05 eV in VASP at the same structures (root mean square), by 0.2 in a cell four times as large, and by 0.2 with 60% more starts, which moved a mean of six sites by 0.1. Most hardly moved, and a few by 1 eV or more. Those starts moved HSE06's vertical levels by 0.4 eV, and formation energies in both HSE06 and r²SCAN by 0.2, apart from two sites in Si₃N₄. Where we compared them, HSE06's gaps of such cells lay from about 1.5 eV under measured ones (SiO₂ and AlN) to about 1 over (Nb₂O₅), so whether a level near an edge is in a real film's gap isn't settled.", "check_against_measurements": "In HSE06, eleven vertical levels in amorphous oxides were 0.9 eV from measured absorption, photoemission and detrapping energies (root mean square), which misses our bar of 0.6, though an absorption also has the attraction that these leave out. The error in a change was 1.2 eV, against 2.1 for predicting none. HSE06's thermodynamic levels in two silicate glasses failed against redox potentials in melts: under 80% of pairs were in order, and changes were worse than predicting none. A melt compensates each charge and these cells don't, and the errors follow the defect's charge, by about 1 eV for each unit.", "definitions": "A level is the Fermi level at which two relaxed charges are equal in energy, whatever barrier lies between them. A vertical level keeps the atoms of its first charge, and has no attraction between electron and hole. Each method's edges are its own highest filled and lowest empty levels of the same cell with nothing added. They can be tail states, and they and the film's own traps can lie on the miscoordinated atoms that a fast quench leaves. U is the level at which a charge gains an electron less that at which it loses one. It is given only at sites where every carrier is on or beside the defect, so its mean needn't be the difference of the mean levels. A carrier counts as spread if under about half of it lies in a sphere of 15 atoms' volume. So small a cell can't hold a shallow, hydrogen-like state. A state with no unpaired electron is spin-restricted. Each method has its own state of each charge, which is the lowest that it found, except that one with a spread carrier has to be 0.7 eV lower to count, and one with a carrier trapped elsewhere 0.5 eV. Charges that weren't tried can be lower, as the film itself can trap further carriers. A bond is any contact within 0.45 Å of the covalent radii's sum that no third atom bridges at over 80°. Formation energies have the Fermi level at the method's own valence edge, and exchange atoms with Si and O₂ molecules. They leave out what the glass itself gained, where undoing the defect shows a gain.", "charges_tried": ["+2", "+1", "0", "−1", "−2"], "sites": 6, "levels": [{"charges": "+2/+1", "above_valence_edge_in_hse06_ev": {"mean": 4.1, "standard_deviation": 0.12, "sites": 6}, "below_conduction_edge_in_hse06_ev": {"mean": 0.78, "standard_deviation": 0.19, "sites": 6}, "above_valence_edge_by_site_in_hse06_ev": [4.15, 4.04, 4.19, 3.9, 4.14, 4.21], "above_valence_edge_where_all_carriers_are_on_or_beside_the_defect_in_hse06_ev": {"mean": 4.04, "standard_deviation": 0.14, "sites": 3}, "above_valence_edge_in_r2scan_ev": {"mean": 3.37, "standard_deviation": 0.37, "sites": 6}, "notes_on_hse06": ["At 2 of the 6 sites a carrier lies mainly on the film's atoms beyond the defect's first neighbours at charge +1, in a trap that the film has anyway or that the defect made.", "At 2 of the 6 sites the spin changes on the atoms beside the Si, and hardly on the Si itself.", "At 1 of the 6 sites a carrier lies mainly on the film's atoms beyond the defect's first neighbours at charge +2, in a trap that the film has anyway or that the defect made."]}, {"charges": "+1/0", "above_valence_edge_in_hse06_ev": {"mean": 3.82, "standard_deviation": 0.34, "sites": 6}, "below_conduction_edge_in_hse06_ev": {"mean": 1.06, "standard_deviation": 0.37, "sites": 6}, "above_valence_edge_by_site_in_hse06_ev": [4.33, 4.0, 3.8, 3.71, 3.32, 3.77], "above_valence_edge_where_all_carriers_are_on_or_beside_the_defect_in_hse06_ev": {"mean": 3.71, "standard_deviation": 0.29, "sites": 4}, "above_valence_edge_in_r2scan_ev": {"mean": 2.96, "standard_deviation": 0.43, "sites": 6}, "notes_on_hse06": ["At 3 of the 6 sites the spin changes on the atoms beside the Si, and hardly on the Si itself.", "At 1 of the 6 sites a carrier lies mainly on the film's atoms beyond the defect's first neighbours at charge +1 and 0, in a trap that the film has anyway or that the defect made.", "At 1 of the 6 sites a carrier lies mainly on the film's atoms beyond the defect's first neighbours at charge +1, in a trap that the film has anyway or that the defect made."]}, {"charges": "0/−1", "above_valence_edge_in_hse06_ev": {"mean": 4.45, "standard_deviation": 0.2, "sites": 6}, "below_conduction_edge_in_hse06_ev": {"mean": 0.43, "standard_deviation": 0.2, "sites": 6}, "above_valence_edge_by_site_in_hse06_ev": [4.57, 4.46, 4.58, 4.67, 4.14, 4.3], "above_valence_edge_where_all_carriers_are_on_or_beside_the_defect_in_hse06_ev": {"mean": 4.43, "standard_deviation": 0.21, "sites": 5}, "above_valence_edge_in_r2scan_ev": {"mean": 3.56, "standard_deviation": 0.21, "sites": 6}, "notes_on_hse06": ["At 4 of the 6 sites the spin changes on the atoms beside the Si, and hardly on the Si itself.", "At 1 of the 6 sites a carrier lies mainly on the film's atoms beyond the defect's first neighbours at charge 0 and −1, in a trap that the film has anyway or that the defect made."]}, {"charges": "−1/−2", "above_valence_edge_in_hse06_ev": {"mean": 4.34, "standard_deviation": 0.24, "sites": 6}, "below_conduction_edge_in_hse06_ev": {"mean": 0.54, "standard_deviation": 0.23, "sites": 6}, "above_valence_edge_by_site_in_hse06_ev": [4.65, 4.25, 3.94, 4.34, 4.49, 4.39], "above_valence_edge_where_all_carriers_are_on_or_beside_the_defect_in_hse06_ev": {"mean": 4.28, "standard_deviation": 0.21, "sites": 5}, "above_valence_edge_in_r2scan_ev": {"mean": 3.5, "standard_deviation": 0.21, "sites": 6}, "notes_on_hse06": ["At 4 of the 6 sites the spin changes on the atoms beside the Si, and hardly on the Si itself.", "At 1 of the 6 sites a carrier lies mainly on the film's atoms beyond the defect's first neighbours at charge −1, in a trap that the film has anyway or that the defect made."]}, {"charges": "+2/0", "above_valence_edge_in_hse06_ev": {"mean": 3.96, "standard_deviation": 0.18, "sites": 6}, "below_conduction_edge_in_hse06_ev": {"mean": 0.92, "standard_deviation": 0.24, "sites": 6}, "above_valence_edge_by_site_in_hse06_ev": [4.24, 4.02, 3.99, 3.81, 3.73, 3.99], "above_valence_edge_where_all_carriers_are_on_or_beside_the_defect_in_hse06_ev": {"mean": 3.95, "standard_deviation": 0.1, "sites": 4}, "above_valence_edge_in_r2scan_ev": {"mean": 3.16, "standard_deviation": 0.27, "sites": 6}, "notes_on_hse06": ["At 1 of the 6 sites a carrier lies mainly on the film's atoms beyond the defect's first neighbours at charge 0, in a trap that the film has anyway or that the defect made.", "At 1 of the 6 sites a carrier lies mainly on the film's atoms beyond the defect's first neighbours at charge +2, in a trap that the film has anyway or that the defect made."]}, {"charges": "0/−2", "above_valence_edge_in_hse06_ev": {"mean": 4.4, "standard_deviation": 0.13, "sites": 6}, "below_conduction_edge_in_hse06_ev": {"mean": 0.49, "standard_deviation": 0.12, "sites": 6}, "above_valence_edge_by_site_in_hse06_ev": [4.61, 4.36, 4.26, 4.5, 4.32, 4.34], "above_valence_edge_where_all_carriers_are_on_or_beside_the_defect_in_hse06_ev": {"mean": 4.36, "standard_deviation": 0.09, "sites": 5}, "above_valence_edge_in_r2scan_ev": {"mean": 3.53, "standard_deviation": 0.09, "sites": 6}, "notes_on_hse06": ["At 1 of the 6 sites a carrier lies mainly on the film's atoms beyond the defect's first neighbours at charge 0, in a trap that the film has anyway or that the defect made."]}], "vertical_levels": [{"from_charge": "+1", "to_charge": "+2", "above_valence_edge_in_hse06_ev": {"mean": 2.8, "standard_deviation": 0.54, "sites": 4}, "below_conduction_edge_in_hse06_ev": {"mean": 2.09, "standard_deviation": 0.64, "sites": 4}, "above_valence_edge_by_site_in_hse06_ev": [null, 3.3, 3.23, 2.23, 2.45, null], "notes_on_hse06": ["At 2 of the 6 sites there is no value, as a carrier lay away from the defect, the orbital nearest the gap wasn't the defect's, the changed state wasn't found on it, or a calculation failed. The mean leaves such sites out."]}, {"from_charge": "+1", "to_charge": "0", "above_valence_edge_in_hse06_ev": {"mean": 4.45, "standard_deviation": 0.18, "sites": 2}, "below_conduction_edge_in_hse06_ev": {"mean": 0.52, "standard_deviation": 0.07, "sites": 2}, "above_valence_edge_by_site_in_hse06_ev": [null, null, null, 4.58, 4.32, null], "notes_on_hse06": ["At 4 of the 6 sites there is no value, as a carrier lay away from the defect, the orbital nearest the gap wasn't the defect's, the changed state wasn't found on it, or a calculation failed. The mean leaves such sites out."]}, {"from_charge": "0", "to_charge": "+1", "above_valence_edge_in_hse06_ev": {"mean": 2.59, "standard_deviation": 0.3, "sites": 5}, "below_conduction_edge_in_hse06_ev": {"mean": 2.3, "standard_deviation": 0.27, "sites": 5}, "above_valence_edge_by_site_in_hse06_ev": [null, 2.8, 2.22, 2.79, 2.32, 2.85], "notes_on_hse06": ["At 1 of the 6 sites there is no value, as a carrier lay away from the defect, the orbital nearest the gap wasn't the defect's, the changed state wasn't found on it, or a calculation failed. The mean leaves such sites out."]}, {"from_charge": "−1", "to_charge": "0", "above_valence_edge_in_hse06_ev": {"mean": 3.53, "standard_deviation": 0.36, "sites": 5}, "below_conduction_edge_in_hse06_ev": {"mean": 1.36, "standard_deviation": 0.35, "sites": 5}, "above_valence_edge_by_site_in_hse06_ev": [null, 2.97, 3.9, 3.78, 3.49, 3.52], "notes_on_hse06": ["At 1 of the 6 sites there is no value, as a carrier lay away from the defect, the orbital nearest the gap wasn't the defect's, the changed state wasn't found on it, or a calculation failed. The mean leaves such sites out."]}, {"from_charge": "−1", "to_charge": "−2", "above_valence_edge_in_hse06_ev": {"mean": 4.93, "sites": 1}, "below_conduction_edge_in_hse06_ev": {"mean": -0.09, "sites": 1}, "above_valence_edge_by_site_in_hse06_ev": [null, 4.93, null, null, null, null], "notes_on_hse06": ["At 5 of the 6 sites there is no value, as a carrier lay away from the defect, the orbital nearest the gap wasn't the defect's, the changed state wasn't found on it, or a calculation failed. The mean leaves such sites out.", "At 1 of the 6 sites it lies within the conduction band."]}, {"from_charge": "−2", "to_charge": "−1", "above_valence_edge_in_hse06_ev": {"mean": 3.25, "standard_deviation": 0.4, "sites": 6}, "below_conduction_edge_in_hse06_ev": {"mean": 1.64, "standard_deviation": 0.42, "sites": 6}, "above_valence_edge_by_site_in_hse06_ev": [3.15, 3.5, 3.01, 2.99, 3.94, 2.9]}], "u_by_charge_in_hse06_ev": {"+1": {"mean": -0.21, "standard_deviation": 0.17, "sites": 3}, "0": {"mean": 0.76, "standard_deviation": 0.21, "sites": 4}, "−1": {"mean": -0.15, "standard_deviation": 0.38, "sites": 5}}, "states_in_hse06": [{"charge": "+2", "sites_by_where_its_carriers_lie": {"on or beside the defect": 5, "some trapped elsewhere in the film": 1}, "sites_where_it_is_the_lowest_of_the_charges_tried_somewhere_in_the_gap": 6, "sites_by_unpaired_electrons": {"0": 6}, "sites_with_a_new_bond_between_anions": {"O–Si": 6}, "the_guests_spin_and_bonds_are_of": "the 5 of these sites with no carrier elsewhere", "bonds_of_the_added_Si": {"O": {"mean_number": 2.2, "mean_length_angstrom": 1.7}, "Ta": {"mean_number": 1.4, "mean_length_angstrom": 2.73}}, "formation_energy_in_r2scan_ev": {"mean": 0.77, "standard_deviation": 0.57, "sites": 6}}, {"charge": "+1", "sites_by_where_its_carriers_lie": {"on or beside the defect": 4, "some trapped elsewhere in the film": 2}, "sites_where_it_is_the_lowest_of_the_charges_tried_somewhere_in_the_gap": 1, "sites_by_unpaired_electrons": {"1": 6}, "sites_by_element_with_most_spin": {"Ta": 5, "Si": 1}, "sites_with_a_new_bond_between_anions": {"O–Si": 6}, "the_guests_spin_and_bonds_are_of": "the 4 of these sites with no carrier elsewhere", "spin_on_the_added_Si_where_the_state_has_unpaired_electrons": {"mean": 0.18, "standard_deviation": 0.2, "sites": 4}, "bonds_of_the_added_Si": {"O": {"mean_number": 2.0, "mean_length_angstrom": 1.71}, "Ta": {"mean_number": 1.8, "mean_length_angstrom": 2.78}}, "formation_energy_in_r2scan_ev": {"mean": 4.13, "standard_deviation": 0.44, "sites": 6}}, {"charge": "0", "sites_by_where_its_carriers_lie": {"on or beside the defect": 5, "some trapped elsewhere in the film": 1}, "sites_where_it_is_the_lowest_of_the_charges_tried_somewhere_in_the_gap": 6, "sites_by_unpaired_electrons": {"0": 6}, "sites_with_a_new_bond_between_anions": {"O–Si": 6}, "the_guests_spin_and_bonds_are_of": "the 5 of these sites with no carrier elsewhere", "bonds_of_the_added_Si": {"O": {"mean_number": 1.8, "mean_length_angstrom": 1.73}, "Ta": {"mean_number": 1.6, "mean_length_angstrom": 2.58}}, "formation_energy_in_r2scan_ev": {"mean": 7.09, "standard_deviation": 0.5, "sites": 6}}, {"charge": "−1", "sites_by_where_its_carriers_lie": {"on or beside the defect": 5, "some trapped elsewhere in the film": 1}, "sites_where_it_is_the_lowest_of_the_charges_tried_somewhere_in_the_gap": 3, "sites_by_unpaired_electrons": {"1": 6}, "sites_by_element_with_most_spin": {"Ta": 6}, "sites_with_a_new_bond_between_anions": {"O–Si": 6}, "the_guests_spin_and_bonds_are_of": "the 5 of these sites with no carrier elsewhere", "spin_on_the_added_Si_where_the_state_has_unpaired_electrons": {"mean": 0.07, "standard_deviation": 0.08, "sites": 5}, "bonds_of_the_added_Si": {"Ta": {"mean_number": 2.0, "mean_length_angstrom": 2.62}, "O": {"mean_number": 1.4, "mean_length_angstrom": 1.74}}, "formation_energy_in_r2scan_ev": {"mean": 10.65, "standard_deviation": 0.69, "sites": 6}}, {"charge": "−2", "sites_where_it_is_the_lowest_of_the_charges_tried_somewhere_in_the_gap": 6, "sites_by_unpaired_electrons": {"0": 6}, "sites_with_a_new_bond_between_anions": {"O–Si": 2}, "bonds_of_the_added_Si": {"Ta": {"mean_number": 3.0, "mean_length_angstrom": 2.6}, "O": {"mean_number": 0.7, "mean_length_angstrom": 1.74}}, "formation_energy_in_r2scan_ev": {"mean": 14.14, "standard_deviation": 0.59, "sites": 6}}], "film": {"cells": 6, "atoms_in_a_cell": {"O": 75, "Ta": 30}, "atoms_of_all_its_cells_by_number_of_bonds_in_r2scan": {"O": {"2": 305, "3": 144, "4": 1}, "Ta": {"4": 2, "5": 50, "6": 109, "7": 18, "8": 1}}, "density_in_r2scan_rvv10_g_per_cm3": 7.66, "static_dielectric_constant_in_r2scan": 22.49, "electronic_dielectric_constant_in_r2scan": 4.44, "gap_in_hse06_ev": 4.88, "gap_in_r2scan_ev": 3.78, "cells_found_to_trap_one_hole_stably_with_nothing_added_in_hse06": "6 of 6", "level_of_that_hole_above_valence_edge_in_hse06_ev": {"mean": 1.01, "standard_deviation": 0.08, "sites": 6}, "cells_found_to_trap_one_electron_stably_with_nothing_added_in_hse06": "6 of 6", "level_of_that_electron_above_valence_edge_in_hse06_ev": {"mean": 4.6, "standard_deviation": 0.14, "sites": 6}}, "run_times": ["a batch of r²SCAN relaxations in our DFT code, 175 runs (105 atoms): 13 to 1,052 s each on 16 vCPUs (AMD EPYC, Intel Xeon).", "a batch of HSE06 relaxations in our DFT code, 57 runs (2 to 105 atoms): 22 to 768 s each on 16 vCPUs (AMD EPYC).", "a batch of HSE06 single points in our DFT code, 6 runs (105 atoms): 73 to 648 s each on 16 vCPUs (AMD EPYC, Intel Xeon)."]}